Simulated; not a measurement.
{"formula": "CrF3", "space_group": "R-3c", "property": "relaxed structure and ground state", "method": {"name": "PBE+U (U = 2.8 eV on Cr)", "program": "dft", "in_general": "The crystal is relaxed with density functional theory in a plane-wave PAW code, using PBE+U, with spin. That is PBE, a GGA functional, with Dudarev's U of 2.4 eV on V, 2.8 eV on Cr, 3.9 eV on Mn, 3.5 eV on Fe, 3.32 eV on Co, 6.2 eV on Ni, 4.38 eV on Mo and 6.2 eV on W. DFT starts from a learned potential's guess (PET-MAD or PET-OMat) where that lies near the starting structure, and from the starting structure too where the guess goes far. A few collinear magnetic orders are tried wherever a moment survives, and the relaxation keeps the starting symmetry unless such an order, or an order of the orbitals, lowers it. All this is at 0 K, for perfectly ordered crystals, without zero-point energy, spin–orbit coupling or long-range dispersion forces. Each U acts on the metal's d orbitals, made orthogonal to its neighbours' orbitals. The values are those that Wang et al. use (2021, Sci. Rep. 11, 15496), but we refitted V's, Cr's and Fe's to measured enthalpies, since theirs act on other orbitals and are too strong on these. With a U the d electrons can settle in several states. So where a magnetic ion's electrons have a choice of orbitals, or a magnet has little or no gap, the DFT code searches for the lowest state within the cell. Where its orbitals have less symmetry than the crystal, the atoms are free to follow.", "caveats": ["The reference energies of O₂, F₂, Cl₂ and each metal with a U, and most values of U, were fitted to measured formation enthalpies, which may have included this crystal's."]}, "structure": {"cell": {"a": 5.068, "c": 13.403}, "sites": [["Cr", "6b", 0, 0, 0], ["F", "18e", 0.3806, 0, 0.25]], "relaxed_in": "PBE+U (U = 2.8 eV on Cr)", "starting_structure": "a measured one from the Crystallography Open Database", "before_relaxation": {"space_group": "R-3c", "cell": {"a": 4.986, "c": 13.214}, "sites": [["Cr", "6b", 0, 0, 0], ["F", "18e", 0.3847, 0, 0.25]]}}, "values": {"volume_Å3_per_atom": 12.42, "density_g_per_cm3": 3.64, "formation_energy_eV_per_atom": -3.069, "band_gap_eV": 3.16, "least_direct_gap_eV": 3.16, "magnetic_order": "antiferromagnetic", "net_spin_moment_μB_per_formula_unit": 0.0, "largest_atomic_spin_moment_μB": 2.41}, "measured": ["Measured at an unlisted temperature: a = 4.986 Å and c = 13.214 Å (Acta Crystallographica B, 2004; COD 2102652). The relaxed volume is 4.8% larger. In the measured cell, the relaxed fractional coordinates put every atom within 0.02 Å of its measured place."], "notes_on_the_results": {"notes": ["Relaxed CrF₃: space group R-3c, 8 atoms in the primitive cell, 12.42 Å³ per atom, 3.64 g/cm³", "Neighbours: Cr has 6 F at 1.94 Å [CrF₆ octahedron]. F has 2 Cr at 1.94 Å (144° apart). The shortest Cr–Cr distance is 3.68 Å.", "Formation energy: −3.069 eV per atom, from Cr's fitted energy and F₂'s fitted energy.", "Magnetism: antiferromagnetic, with no net moment. Spins are opposed in all of the Cr–Cr pairs at 3.68 Å and in none at 5.07 Å. The spins form alternating (001) layers, 2.2 Å apart. The pairs that F bridges at over 140° are Cr–F–Cr at 3.68 Å (144°), all opposed. The moments within atomic spheres, whose radii are about 0.4 of each atom's shortest bond and so grow with it, are Cr ±2.41 μB.", "This is the lowest state found from eight collinear starts. On the structure relaxed from parallel spins, rougher runs with fewer k-points give the states these energies in meV per Cr, by the share of Cr–Cr pairs that are opposed: this order (all at 3.68 Å and none at 5.07 Å), −2.9; 5/6 at 3.68 Å and 1/3 at 5.07 Å, −1.9; 2/3 at 3.68 Å and 2/3 at 5.07 Å, −1.6; 1/3 at 3.68 Å and 2/3 at 5.07 Å, −0.6; parallel, 0. With the full k-points, and relaxed only where that promised a gain, this state lies 2.9 meV per Cr below parallel spins. Relaxing this order promised next to no gain, so its structure is the one to which the parallel start relaxed. In the rougher runs, another order has nearly this one's energy, and a gap in PBE+U that is about 0.7 eV narrower. The list leaves out further states, from −0.3 up.", "Occupations of the d shells' natural orbitals, out of 1 for each spin, with U = 2.8 eV on Cr: Cr, majority 0.98 × 3, 0.24 × 2 and minority 0.19 × 2, 0.09, 0.08 × 2.", "Band gap (PBE+U): 3.16 eV, direct, at the zone-boundary point k = (0, 0.5, 1). The conduction bands are as low at Γ, to within 0.01 eV. Here k is in the reciprocal axes of the conventional cell."]}, "run_times": {"this_calculation": ["The learned potential PET-OMat, first guess at the structure, which DFT may not use (8 atoms): 12 s on 4 vCPUs (Intel Xeon).", "PBE+U single point, 11 runs (spin-polarised): from 3 s (8 atoms, 108 k-points) to 12 s (8 atoms, 432 k-points) on 4 vCPUs, summing to 70 s.", "PBE+U single point (16 atoms, 256 k-points, spin-polarised): 13 s on 16 vCPUs (AMD EPYC).", "PBE+U relaxation (8 atoms, 108 k-points, spin-polarised, 6 steps): 8 s on 4 vCPUs (AMD EPYC).", "PBE+U relaxation (16 atoms, 64 k-points, spin-polarised, 6 steps): 12 s on 16 vCPUs (AMD EPYC).", "PBE+U single point (8 atoms, 4×4×4 k-mesh, light settings): 2 s on 4 vCPUs (AMD EPYC).", "PBE+U single point with band energies, 2 runs (8 atoms, 8×8×8 k-mesh, spin-polarised): 6 s (bands at 22 k-points) and 8 s (bands at 90 k-points) on 4 vCPUs (AMD EPYC).", "Together these used 14 vCPU-minutes."]}}